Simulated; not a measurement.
{"formula": "BeSe", "space_group": "P6_3mc", "property": "point defect", "of": {"defect": "Mn on Be's site"}, "method": {"name": "r²SCAN supercell at one k-point, searched from several starting structures in PBEsol, corrected for its size, and set against HSE06's band edges", "program": "VASP 6.6.1, with our DFT code for the band edges and the permittivity, and pydefect 0.10.1 for the correction", "known_error": "Twenty-nine levels of Ti to Cu, nearly all in tetrahedral semiconductors, were 0.2 eV from measured ones on average, but both in gaps of over 3.5 eV were 0.8 too high; formation energies were 0.5 eV off for Schottky and Frenkel pairs, nearly all in halides, and a like calculation of neutral oxygen vacancies was 0.8 eV off."}, "notes": ["Charges from +3 to −3 were calculated, in a supercell of 56 atoms whose images lie 9.6 Å apart. There, at one mean-value k-point, away from Γ, VASP relaxed 39 defect structures with PBEsol, and then, with r²SCAN, the best at each charge that the defect held. A relaxation stops, often at its first step in the second functional, once it is predicted to gain under 4 meV more in the first or 8 meV in the second, and that gain is counted. One that runs out of steps may have up to 50 meV left. The size correction (after Kumagai and Oba) uses a static permittivity of 7.3 to 7.7 by axis.", "The remaining notes are on the crystal's structure and ground state.", "The gap in r²SCAN is typically 20 to 30% too narrow, by our tests."], "caution": "Some of these results are doubtful; see the notes after them.", "values": {"host_band_gap_eV": 4.12, "stable_charges": [0, -1], "further_charges_may_be_stable": true, "transition_levels": [{"charges": "0/-1", "above_valence_band_eV": 3.73, "below_conduction_band_eV": 0.39}], "formation_energy_with_fermi_level_at_valence_band_top_eV": {"+2": 1.58, "+1": 0.81, "0": 0.64, "-1": 4.37, "-2": 9.21}, "formation_energy_with_fermi_level_in_mid_gap_eV": 0.64, "growth_for_these_energies": {"favours_the_defect": "most", "chemical_potentials_from_elements_at_0_K_eV": {"Mn": -1.74, "Be": -1.72}, "in_equilibrium_with": ["solid MnSe from the Materials Project"]}, "unpaired_electrons": {"0": 5, "-1": 4}, "capture_of_a_carrier": {"charge_before": -1, "captures": "hole", "zero_phonon_line_eV": 3.73, "relaxation_energy_eV": 0.13, "mean_phonon_energy_meV": null, "huang_rhys_factor": null, "classical_barrier_to_nonradiative_capture_eV": null, "emission_peak_if_radiative_eV": 3.6, "emission_width_at_300_K_eV": 0.19}}, "structure": {"cell": {"a": 3.64, "c": 6.004}, "sites": [["Be", "2b", "1/3", "2/3", 0], ["Se", "2b", "1/3", "2/3", 0.3738]], "relaxed_in": "r²SCAN", "starting_structure": "a calculated one from the Alexandria database"}, "ground_state": {"method": "r²SCAN", "program": "our DFT code", "energy_above_hull_meV_per_atom": 7, "magnetic_order": "none"}, "notes_on_the_results": {"notes": ["Aligned by the mean electrostatic potential, HSE06's valence-band top lies 0.32 eV below r²SCAN's, and its conduction-band bottom 0.09 eV above r²SCAN's, whose gap is 3.71 eV with the supercell's settings. Unless it is said below, a deep level stays put while those edges move, so its depth changes by that edge's shift.", "No positive state was found to be stable in the gap (though the crossing (+1/0) lies only 0.17 eV inside the valence band).", "At a charge of 0, with five unpaired electrons and 96% of the atoms' spin on one Mn, it has 4 Se at 2.47 Å, where Be had 4 Se at 2.24 Å. At a charge of −1, with four unpaired electrons and 98% of the atoms' spin on one Mn, it has 4 Se at 2.45 Å, where Be had 4 Se at 2.24 Å.", "At a charge of −1 the defect can capture a hole from the valence-band top, which frees 3.73 eV. The atoms then move, by 0.6 amu^½ Å in mass-weighted distance, and give 0.13 eV to phonons, so the emission peaks at 3.60 eV. Of that relaxation, 0.09 eV is the correction for the cell's size, mostly for the ions' polarisation beyond it. The motion and its forces are only those within the cell. They relax too little within the cell for the phonons' energy to be told from noise, but by a classical estimate the band is 0.19 eV wide at half its height at 300 K. As it came, that energy is 69 meV, for a Huang–Rhys factor of 1.9, which is only for information. The two states' parabolas cross 25.0 eV up, which is the classical barrier to capture without light. Any error in HSE06's gap passes into these energies. This isn't the light of a transition within Mn's own d or f shells, which wasn't calculated. With so little relaxation the barrier can't be told from noise either. In our tests in GaN, this method's emission peaks were 0.15 to 0.9 eV too low.", "Where Mn has a partly filled d or f shell, its levels are less sure, since r²SCAN misplaces such a shell. At a charge of +1 the defect misses being stable only because an empty level with a wide orbital is taken to move with the valence-band top. If that level is really the defect's own, the defect may turn positive in the gap after all.", "With the Fermi level at the valence-band top, the formation energy is 14.38 eV at a charge of −3. By these runs that charge is never stable, and in a larger cell the defect may not keep it.", "Elemental Mn is taken as antiferromagnetic, body-centred cubic δ-Mn. That came out below α-Mn, the real form at room temperature, in the collinear magnetic orders that we calculated.", "At a charge of +2, +1 and −2, where it isn't stable, the last carriers may be the band's own, which only so small a cell holds near the defect. Only the nearest neighbours are listed, so longer bonds may be left out. HSE06 often makes so wide a gap too narrow, by a few tenths of an eV or, in the widest, by over 2 eV, so levels may lie further from one edge or both than is given, and one just inside the true gap may be missed. The edges' error also passes into the formation energies of charged states, and of those with a shallow or localised carrier.", "The remaining notes are on the crystal's structure and ground state.", "The crystal lies 7 meV per atom above another structure of this formula, one from the Materials Project in space group F-43m."]}, "run_times": {"this_property": ["Our DFT code, r²SCAN single point (4 atoms, 196 k-points): 4 s on 4 vCPUs (Intel Xeon).", "Our DFT code, HSE06 single point with band energies (4 atoms, 75 k-points, bands at 4 k-points): 7 s on 16 vCPUs (AMD EPYC).", "Our DFT code, r²SCAN single point with band energies (4 atoms, 320 k-points, bands at 4 k-points): 4 s on 4 vCPUs (Intel Xeon).", "Our DFT code, r²SCAN DFPT Γ-point phonons, permittivity and Born charges with their ground state (4 atoms, 196 k-points, further k-points of its own for the field's response): 19 s on 4 vCPUs (AMD EPYC).", "pydefect, finite-size charge corrections, 42 runs: 1 to 4 s each on 4 vCPUs, summing to 86 s.", "Its runs, timed or not, include those on the perfect crystal, and any on an element, but not those behind its hull of competing phases."]}}